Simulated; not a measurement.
{"formula": "InGa2Sb3", "space_group": "Cc", "property": "band gap under pressure", "method": {"name": "r²SCAN+rVV10, from cells of slightly less and more volume with the shape and atoms relaxed, at 0 K", "program": "dft", "known_error": "In our tests of r²SCAN on nine mostly stiff crystals without moments, the gap's dE/d ln V was on average 1.0 eV from the measured one and its dE/dP 7 meV per GPa, though a soft crystal's error per GPa can be many times that."}, "notes": ["The remaining notes are on the crystal's structure and ground state.", "The ground state's two gaps alone don't show whether spin–orbit coupling has inverted the bands.", "With spin–orbit coupling a gap in r²SCAN+rVV10 is usually too narrow, unless the bands are inverted, so it needn't be nearer the real one than the gap without."], "caution": "Some of these results are doubtful; see the notes after them.", "values": {"gap_slope_with_pressure_meV_per_GPa": 133, "gap_slope_with_log_volume_eV": -6.95, "least_direct_gap_slope_with_log_volume_eV": -6.95, "hydrostatic_bulk_modulus_GPa": 52.3}, "structure": {"cell": {"a": 7.64, "b": 13.249, "c": 7.629, "beta": 109.3}, "sites": [["In", "4a", 0, 0.0855, 0], ["Ga", "4a", 0.0002, 0.4168, -0.0002], ["Ga", "4a", 0.4995, 0.246, 0.9993], ["Sb", "4a", 0.3652, 0.4079, 0.1119], ["Sb", "4a", 0.3684, 0.2412, 0.6294], ["Sb", "4a", 0.3898, 0.0817, 0.1312]], "relaxed_in": "r²SCAN+rVV10", "starting_structure": "a calculated one from the Alexandria database"}, "ground_state": {"method": "r²SCAN+rVV10", "program": "dft", "energy_above_hull_meV_per_atom": 7, "band_gap_eV": 0.32, "band_gap_with_spin_orbit_eV": 0.1, "magnetic_order": "none"}, "notes_on_the_results": {"notes": ["With 1% less and more volume (steps of 0.01 in ln V), and the shape and atoms relaxed, the pressure changes by +0.53 and −0.51 GPa, which is a bulk modulus of 52.3 GPa. Each 1% of volume changes a by 0.33%, b by 0.33% and c by 0.34%, and the angles too.", "The r²SCAN+rVV10 gap changes by +69 meV when squeezed and by −70 meV when stretched, so dE/d ln V is −6.95 eV and dE/dP is 133.0 meV per GPa.", "The gap stays direct, so the least direct gap has nearly the same slope.", "Spin–orbit coupling more than halves the gap in r²SCAN+rVV10, so these values, which leave it out, may be far off.", "The remaining notes are on the crystal's structure and ground state.", "In r²SCAN+rVV10, a gap as narrow as this crystal's is often half the real one, or less."]}, "run_times": {"this_property": ["r²SCAN+rVV10 relaxation in a fixed cell, 7 runs (12 atoms, 5×5×5 k-mesh): from 13 s (1 step) to 35 s (4 steps) on 16 vCPUs, summing to 3.0 min.", "r²SCAN+rVV10 single point with band energies, 3 runs (12 atoms, 4×4×4 k-mesh, bands at 43 k-points): 13 to 15 s each on 16 vCPUs (AMD EPYC), summing to 41 s.", "Together these used 59 vCPU-minutes."]}}